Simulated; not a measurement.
{"formula": "C15H12N6OPbS2", "space_group": "P-1", "property": "band gap under pressure", "method": {"name": "r²SCAN+rVV10, from cells of slightly less and more volume with the shape and atoms relaxed, at 0 K", "program": "dft", "known_error": "In our tests of r²SCAN on nine mostly stiff crystals without moments, the gap's dE/d ln V was on average 1.0 eV from the measured one and its dE/dP 7 meV per GPa, though a soft crystal's error per GPa can be many times that."}, "notes": ["Its molecules, chains or layers are only weakly bound to one another, so the modulus, and any slope per GPa, is rough.", "The slopes leave out spin–orbit coupling, which can change them.", "The remaining notes are on the crystal's structure and ground state.", "The gap in r²SCAN+rVV10 is typically 20 to 30% too narrow, by our tests."], "caution": "Some of these results are doubtful; see the notes after them.", "values": {"gap_slope_with_pressure_meV_per_GPa": 90.9, "gap_slope_with_log_volume_eV": -1.12, "least_direct_gap_slope_with_log_volume_eV": null, "hydrostatic_bulk_modulus_GPa": 12.3}, "structure": {"cell": {"a": 8.81, "b": 8.954, "c": 10.921, "alpha": 84.27, "beta": 89.14, "gamma": 84.11}, "sites": [["Pb", "2i", 0.1286, 0.288, 0.2104], ["C", "2i", 0.0249, 0.8872, 0.1745], ["C", "2i", 0.0423, 0.167, 0.9247], ["C", "2i", 0.0731, 0.0671, 0.7229], ["C", "2i", 0.1072, 0.7607, 0.5469], ["C", "2i", 0.1579, 0.5896, 0.386], ["C", "2i", 0.1784, 0.4763, 0.8887], ["C", "2i", 0.1818, 0.898, 0.1696], ["C", "2i", 0.1864, 0.8, 0.9739], ["C", "2i", 0.1956, 0.1629, 0.6785], ["C", "2i", 0.2143, 0.6924, 0.4574], ["C", "2i", 0.2638, 0.8527, 0.068], ["C", "2i", 0.3686, 0.7149, 0.4469], ["C", "2i", 0.3916, 0.5374, 0.2957], ["C", "2i", 0.4084, 0.0972, 0.3439], ["C", "2i", 0.4575, 0.6366, 0.3636], ["O", "2i", -0.0051, 0.6949, 0.5831], ["N", "2i", 0.0356, 0.7918, 0.9769], ["N", "2i", 0.0472, 0.9424, 0.6809], ["N", "2i", 0.0768, 0.5165, 0.8199], ["N", "2i", 0.1376, 0.8921, 0.5878], ["N", "2i", 0.2443, 0.5131, 0.3075], ["N", "2i", 0.3316, 0.0627, 0.4291], ["H", "2i", 0.0395, 0.5674, 0.3936], ["H", "2i", 0.1645, 0.1745, 0.926], ["H", "2i", 0.1872, 0.1929, 0.5793], ["H", "2i", 0.1871, 0.2659, 0.7244], ["H", "2i", 0.2175, 0.956, 0.5427], ["H", "2i", 0.2382, 0.9371, 0.2461], ["H", "2i", 0.246, 0.7634, 0.8929], ["H", "2i", 0.308, 0.1002, 0.6955], ["H", "2i", 0.3862, 0.8573, 0.0619], ["H", "2i", 0.4189, 0.7899, 0.5029], ["H", "2i", 0.4221, 0.3502, 0.6474], ["H", "2i", 0.4586, 0.4734, 0.2309], ["S", "2i", 0.3193, 0.4156, 0.9797], ["S", "2i", 0.5062, 0.1472, 0.2215]], "relaxed_in": "r²SCAN+rVV10", "starting_structure": "a measured one from the Crystallography Open Database"}, "ground_state": {"method": "r²SCAN+rVV10", "program": "dft", "energy_above_hull_meV_per_atom": 252, "band_gap_eV": 2.43, "band_gap_with_spin_orbit_eV": 2.41, "magnetic_order": "none"}, "notes_on_the_results": {"notes": ["With 2% less and more volume (steps of 0.02 in ln V), and the shape and atoms relaxed, the pressure changes by +0.26 and −0.23 GPa, which is a bulk modulus of 12.3 GPa. Each 1% of volume changes a by 0.64%, b by 0.35% and c by −0.07%, and the angles too.", "The r²SCAN+rVV10 gap changes by +22 meV when squeezed and by −23 meV when stretched, so dE/d ln V is −1.12 eV and dE/dP is 90.9 meV per GPa.", "The least direct gap changes by +13 meV when squeezed and by −21 meV when stretched. Those make no single slope. The squeezed side alone gives a dE/d ln V of −0.63 eV and the stretched side −1.04, and neither counts as a result."]}, "run_times": {"this_property": ["r²SCAN+rVV10 relaxation in a fixed cell, 11 runs (74 atoms, 60 k-points): from 24 s (1 step) to 3.4 min (12 steps) on 16 vCPUs (AMD EPYC), summing to 22 min.", "r²SCAN+rVV10 single point with band energies, 3 runs (74 atoms, 12 k-points): from 22 s (bands at 48 k-points) to 34 s (bands at 47 k-points) on 16 vCPUs (AMD EPYC), summing to 83 s.", "Together these used 6.2 vCPU-hours."]}}